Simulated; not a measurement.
{"step": "CH2CO* → CHCO* + H*", "face": "Ru(10-15)", "about": "Part of a network of reactions for the thermal atomic layer deposition of Ru on itself. The slab was cut from the crystal at rev-vdW-DF2's lattice (a = 2.711, c = 4.276 Å), and is 7.2 Å thick, with its lowest 50% of atoms held. It has narrow (0001) terraces, between steps of both close-packed sorts. In rev-vdW-DF2's tests of this slab with Cl, CO and an adatom, a finer k-mesh than the energies' moved an energy of adsorption by up to 0.01 eV (0.6%), a wider cell (where the site was the same) by 0.01 eV (0.6%), and more held layers by 0.13 eV (7.0%), where the percentages are of those energies' mean size.", "method": "Plane-wave PAW DFT in our DFT code. rev-vdW-DF2 made the structures and vibrations, from starts that learned potentials proposed, and r²SCAN+rVV10, optB88-vdW and RPBE are single points on those structures. optB88-vdW is close kin to rev-vdW-DF2, so their agreement shows little, and RPBE has no dispersion, so it binds large fragments too weakly. A star marks what is adsorbed. Each fragment is alone in its cell on a clean face, where a film that grows is crowded and rough. Energies are electronic, with no zero-point energy unless they say so. The slab is Ru80, with its lowest 40 atoms held, in a cell of 1.35 nm² by 22.5 Å, with a dipole correction. Its k-mesh is 2×2 shifted for structures and 3×3 for energies, which are extrapolated from a Gaussian smearing of 0.2 eV. Each energy had a search for lower electronic states. rev-vdW-DF2's also tested for a magnet, and the other methods have spin only where it found one. Wavenumbers are with the slab held still, so by the reduced mass the stretch of a bond to one of its atoms is too low, by up to about half where that atom is much the lighter. Reactants and products are each at their lowest found, and apart, from runs that aren't among those timed here. Free molecules and solids were relaxed in rev-vdW-DF2 too, in cells and meshes of their own, and each method has one cutoff for them and the slab. Atoms count as bonded within 1.22 times the sum of their covalent radii plus 0.1 Å, and hollows of different stacking aren't told apart.", "search": "The learned potential PET-MAD began 18 scans and 40 guesses with the bonds half made, and refined the lowest, which it also tried at 24 other places. Another learned potential climbed from 32 copies of the lowest tops. DFT tried 3 of the lowest paths, and a lower one may exist. Moves between sites and conformers are taken to be faster than the step. One calculator jumped between all these structures, which is the likely cause of any warning on its trajectory's energy.", "known_errors": ["Against 15 barriers of small molecules on Ru, Rh, Ir and NiAl, derived from measurements (three are those of functionals that match molecular beams, one of them RPBE), the mean absolute error was 0.41 eV (46% of the mean size) in rev-vdW-DF2, 0.50 (55%) in r²SCAN+rVV10, 0.35 (39%) in optB88-vdW and 0.16 (18%) in RPBE. On average rev-vdW-DF2 put the 7 from the gas 0.56 eV (77%) too low, the 5 splittings on the surface 0.29 eV (31%) too low and the 3 recombinations 0.28 eV (22%) too high. In rev-vdW-DF2, 29 differences between them of over 0.2 eV (0.87 on average) were 58% off, and 86% had the right sign. So rev-vdW-DF2 missed our pass mark (0.2 eV and 25%, with differences under 50% off and 85% right in sign). RPBE met it. Trends between faces are barely tested. No measured case had a halogen, a precursor or a large ligand, or was on Mo or a silicide.", "A random 162 steps were searched again on PET-MAD alone, about three times as hard and from another seed. In rev-vdW-DF2 its top was over 0.1 eV lower (about 14% of a typical barrier) in 24, and that much higher in 11. Only 10 of the lower ones were converged saddles that lead to the products, and those were at most 0.5 eV lower.", "As a test of the program alone, VASP made r²SCAN+rVV10 single points on the same structures for 1099 steps of smaller fragments without spin. Its barriers differed from our DFT code's by a mean 0.004 eV (0.6% of their mean size), and by at most 0.03."], "outcome": "The top is a saddle that was converged on DFT's forces, with a negative curvature along its mode. DFT relaxations from its two sides gave the structures before and after it. Those could stop at 0.05 eV/Å, so either may be a shelf and no true minimum.", "top_above_the_reactants_eV": {"rev-vdW-DF2": 0.44, "r²SCAN+rVV10": 0.42, "optB88-vdW": 0.57, "RPBE": 0.57, "range": "0.15 eV, 30% of their mean size (0.15 eV without RPBE)"}, "top_above_the_free_molecule_eV": {"rev-vdW-DF2": -1.94, "r²SCAN+rVV10": -2.28, "optB88-vdW": -1.72, "RPBE": -0.7, "range": "1.58 eV, 95% of their mean size (0.56 eV without RPBE)", "signs": "agree"}, "reaction_energy_eV": {"rev-vdW-DF2": -0.35, "r²SCAN+rVV10": -0.4, "optB88-vdW": -0.29, "RPBE": -0.36, "range": "0.11 eV, 31% of their mean size (0.11 eV without RPBE)", "signs": "agree"}, "rates": {"about": "By transition-state theory, at kT/h over the highest in free energy of the top and the two sides, with no tunnelling, diffusion or count of equivalent paths. Where two fragments meet, a constant is per site, and is to be multiplied by both coverages. The adsorbate's atoms vibrate harmonically on a rigid slab, with imaginary modes and those under 50 cm⁻¹ raised to that, which understates the entropy of what is loosely bound.", "°C": [200, 300, 400], "forward": {"rev-vdW-DF2_zero_point_change_to_the_top_eV": -0.14, "rev-vdW-DF2_prefactor_over_the_top_at_300_°C_per_s": "7.5e+12", "log10_rate_constant_per_s": {"rev-vdW-DF2": [9.6, 10.2, 10.7], "r²SCAN+rVV10": [9.8, 10.4, 10.8], "optB88-vdW": [8.3, 9.1, 9.7], "RPBE": [8.3, 9.1, 9.7], "range": [1.5, 1.3, 1.1], "range_without_RPBE": [1.5, 1.3, 1.1]}}, "backward": {"rev-vdW-DF2_zero_point_change_to_the_top_eV": 0.02, "rev-vdW-DF2_prefactor_over_the_top_at_300_°C_per_s": "3.3e+12", "log10_rate_constant_per_s": {"rev-vdW-DF2": [3.9, 5.4, 6.5], "r²SCAN+rVV10": [3.5, 5.1, 6.2], "optB88-vdW": [3.2, 4.9, 6.0], "RPBE": [2.5, 4.3, 5.5], "range": [1.4, 1.1, 1.0], "range_without_RPBE": [0.7, 0.5, 0.5]}}, "from_the_gas": {"about": "Of an ideal gas that is trapped at every collision, and then either leaves or takes this step, on 15 sites a nm².", "collisions_per_site_and_s_at_10_Pa": [12000.0, 11000.0, 10000.0], "log10_chance_per_collision": {"rev-vdW-DF2": [0.0, 0.0, 0.0], "r²SCAN+rVV10": [0.0, 0.0, 0.0], "optB88-vdW": [0.0, 0.0, 0.0], "RPBE": [0.0, 0.0, -0.1], "range": [0.0, 0.0, 0.1], "range_without_RPBE": [0.0, 0.0, 0.0]}}}, "in_rev-vdW-DF2": {"apart": {"CH2CO*": "C to 1 Ru; C to 2 Ru; O to 2 Ru", "CHCO*": "C to 2 Ru; C to 3 Ru; O to 1 Ru", "H*": "H to 2 Ru"}, "along_the_path": {"before": {"eV_against_the_top_on_the_structures_mesh": -0.1, "parting_C1–H3_Å": 1.19, "bonded": "C to 2 Ru (×2); H to 1 Ru; O to 2 Ru"}, "top": {"eV_against_the_top_on_the_structures_mesh": 0.0, "parting_C1–H3_Å": 1.48, "bonded": "C to 2 Ru (×2); H to 1 Ru; O to 2 Ru"}, "after": {"eV_against_the_top_on_the_structures_mesh": -0.67, "parting_C1–H3_Å": 2.75, "bonded": "C to 2 Ru (×2); H to 3 Ru; O to 2 Ru"}}, "at_the_top": {"bonds_to_the_slab_Å": {"C1–Ru(s)": [2.06, 2.28], "H3–Ru(s)": [1.68], "C4–Ru(s)": [2.09, 2.23], "O5–Ru(s)": [2.1, 2.15]}, "own_bonds_Å": {"C1–H2": 1.1, "C1–C4": 1.42, "C4–O5": 1.36}, "bader_charge_e": -0.96, "bader_charges_e": {"C1": -0.29, "H2": 0.07, "H3": -0.02, "C4": 0.29, "O5": -1.02}, "work_function_eV": {"clean": 4.87, "with_it": 4.79}, "d_band_centre_of_the_bonded_atoms_when_clean_eV": -1.45, "largest_move_of_a_slab_atom_Å": 0.14, "wavenumbers_cm-1": "798i 224 241 274 363 414 483 575 663 882 967 1108 1234 1804 3011", "structure_Å": "C1 0.00 0.00 0.63; H2 0.11 -0.66 1.50; H3 -1.32 0.58 1.00; C4 1.01 0.94 0.31; O5 2.11 1.05 1.10; Ru(s) 0.95 -0.52 -1.38; Ru(s) -1.49 0.55 -0.67; Ru(s) 0.70 2.18 -1.35; Ru(s) 3.34 -0.25 -0.10; Ru(s) 3.05 2.48 -0.12"}}, "notes": ["No barrier was sought between the gas and its adsorbed state."], "run_times": ["a search for a fragment's poses with the learned potential PET-MAD (85 atoms): 430 s on 16 vCPUs (Intel Xeon).", "a search for a step's saddles with the learned potential PET-MAD (85 atoms): 517 s on 16 vCPUs (AMD EPYC).", "rev-vdW-DF2 search for a saddle and its ends in our DFT code, with the learned potential PET-MAD choosing the steps, 2 runs (85 atoms): 923 to 1,246 s each on 16 vCPUs (Intel Xeon).", "rev-vdW-DF2 relaxation of a slab in our DFT code (80 atoms): 45 s on 16 vCPUs (AMD EPYC).", "rev-vdW-DF2 single point on a slab in our DFT code, with a search for lower electronic states, 3 runs (80 to 85 atoms): 29 to 575 s each on 16 vCPUs (AMD EPYC, Intel Xeon).", "r²SCAN+rVV10 single point on a slab in our DFT code, with a search for lower electronic states, 2 runs (80 to 85 atoms): 156 to 533 s each on 16 vCPUs (AMD EPYC, Intel Xeon).", "optB88-vdW single point on a slab in our DFT code, with a search for lower electronic states, 2 runs (80 to 85 atoms): 54 to 72 s each on 16 vCPUs (AMD EPYC).", "RPBE single point on a slab in our DFT code, with a search for lower electronic states, 2 runs (80 to 85 atoms): 37 to 114 s each on 16 vCPUs (AMD EPYC, Intel Xeon).", "searches for saddles and their ends with a learned potential, and not DFT (85 atoms): 14 s on one shared H100.", "rev-vdW-DF2 force constants of an adsorbate by finite differences in our DFT code (85 atoms): 1,967 s on 16 vCPUs (Intel Xeon)."]}